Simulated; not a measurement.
{"formula": "MgIn2Sn6", "space_group": "C2/m", "property": "relaxed structure and formation energy", "method": {"name": "r²SCAN", "program": "dft", "known_error": "On alloys and other crystals with few anions or none in our tests, it missed measured formation enthalpies by 0.05 eV per atom and volumes by 1.5% on average. Its competing phases and elements may have used any of our builds. Put on one zero, their energies agreed within 0.13 meV per atom in nine of ten, but about one magnetic run in fifty ended in another state."}, "notes": ["The values with spin–orbit coupling rest on a further run, with no atom moved. All the others leave it out.", "The hull is built from a list of measured and predicted phases of these elements, in the same method. Most of those were relaxed by a learned potential and then loosely by DFT, which in a few left the potential's cell as it was.", "A label such as Sn1 counts that element's sites, in the structure's order.", "The formation energy is relative to hcp Mg, tetragonal In and grey Sn.", "Our list of phases has no other structure of this formula, so none was compared."], "caution": "Some of these results are doubtful; see the notes after them.", "values": {"formation_energy_eV_per_atom": 0.024, "energy_above_hull_meV_per_atom": 68, "cohesive_energy_eV_per_atom": 2.87, "band_gap_eV": 0.0, "states_at_fermi_level_per_eV_per_atom": 0.04, "unenhanced_sommerfeld_coefficient_mJ_per_K2_per_mol_of_atoms": 0.1, "density_g_per_cm3": 5.37, "volume_Å3_per_atom": 33.19, "magnetic_order": "none", "formation_energy_with_spin_orbit_eV_per_atom": 0.023, "band_gap_with_spin_orbit_eV": 0.0, "states_at_fermi_level_with_spin_orbit_per_eV_per_atom": 0.04, "dimensions_of_bonding": 3, "is_polar": false, "nearest_neighbours_Å": {"In–Sn": 2.81, "Mg–Sn": 2.91}, "neighbours": {"Mg": "6 Sn (2 at 2.91 and 4 at 2.93 Å)", "In": "4 Sn (1 at 2.81, 1 at 2.84 and 2 at 2.86 Å) [tetrahedron, angles 102 to 116°]", "Sn1": "2 In at 2.81 and 2.84 Å, 1 Mg at 2.91 Å and 2 Sn at 2.98 Å", "Sn2": "1 In at 2.86 Å, 3 Sn (1 at 2.89, 1 at 2.98 and 1 at 3.04 Å) and 1 Mg at 2.93 Å"}, "lowest_mixture_of_other_formulas": [{"formula": "Sn", "share_of_atoms": 0.611}, {"formula": "In", "share_of_atoms": 0.222}, {"formula": "Mg2Sn", "space_group": "Fm-3m", "share_of_atoms": 0.167, "formation_energy_eV_per_atom": -0.26, "structure_is_from": "the Materials Project"}], "energy_above_that_mixture_meV_per_atom": 68}, "structure": {"cell": {"a": 13.286, "b": 9.466, "c": 4.75, "beta": 90.35}, "sites": [["Mg", "2a", 0, 0, 0], ["In", "4i", 0.3015, 0, 0.1782], ["Sn", "4i", 0.1862, 0, 0.6798], ["Sn", "8j", 0.0667, 0.2644, 0.7413]], "relaxed_in": "r²SCAN", "before_relaxation": {"source": "a calculated one from the Alexandria database", "space_group": "C2/m", "cell": {"a": 13.335, "b": 9.584, "c": 4.751, "beta": 91.3}, "sites": [["Mg", "2a", 0, 0, 0], ["In", "4i", 0.2998, 0, 0.1413], ["Sn", "4i", 0.1789, 0, 0.6388], ["Sn", "8j", 0.0676, 0.266, 0.7445]]}}, "notes_on_the_results": {"notes": ["DFT reaches this structure both by itself and after a learned potential has taken the relaxation's first steps. No distortion of lower symmetry was looked for, except any that an order of spins or orbitals brings, so the crystal may be unstable against one.", "The states at the Fermi level are averaged over about 0.1 eV. Its bands overlap so little that this average may be what gives it most of them, so they and the Sommerfeld coefficient are only rough.", "No moments survive from a start with parallel spins.", "It has no gap, as the valence and conduction bands overlap, by at least 0.18 eV.", "With spin–orbit coupling it has no gap, as the valence and conduction bands overlap by at least 0.27 eV. Without it there is none, as they overlap by at least 0.18 eV. The two overlaps come from different k-points, so a change in them needn't all be the coupling's.", "Its bands, in r²SCAN, touch or overlap only slightly, and that functional can close a real gap."]}, "run_times": {"relaxation_and_ground_state": ["The learned potential PET-MAD, first guess at the structure, which DFT may not use (9 atoms): 11 s on 4 vCPUs (AMD EPYC).", "r²SCAN single point, 5 runs (9 atoms): from 6 s (45 k-points, spin-polarised, light settings) to 14 s (120 k-points) on 4 vCPUs (AMD EPYC), summing to 47 s.", "r²SCAN relaxation (9 atoms, 120 k-points, 6 steps): 13 s on 16 vCPUs (AMD EPYC).", "r²SCAN relaxation (9 atoms, 48 k-points, 6 steps): 13 s on 4 vCPUs (AMD EPYC).", "r²SCAN single point with band energies (9 atoms, 80 k-points, bands at 116 k-points): 11 s on 16 vCPUs (AMD EPYC).", "r²SCAN single point with band energies, 2 runs (9 atoms, 80 k-points): 12 s (bands at 15 k-points) and 13 s (bands at 24 k-points) on 4 vCPUs (AMD EPYC).", "r²SCAN single point with density of states (9 atoms, 54 k-points, 432-point k-mesh for the density of states): 11 s on 16 vCPUs (AMD EPYC).", "r²SCAN+SOC single point with density of states (9 atoms, 54 k-points, 432-point k-mesh for the density of states): 26 s on 16 vCPUs (AMD EPYC).", "r²SCAN+SOC single point with band energies (9 atoms, 54 k-points, bands at 12 k-points): 8 s on 16 vCPUs (AMD EPYC).", "Together these used 25 vCPU-minutes."]}}